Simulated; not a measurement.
{"formula": "NaBC4O8", "space_group": "Cmcm", "property": "elastic stiffness", "method": {"name": "r²SCAN, from the stresses under strains of about 1% with the atoms relaxed, at 0 K", "program": "dft", "known_error": "In our tests of r²SCAN on semiconductors and insulators without moments, the bulk modulus was typically 6% from the measured one (167 crystals), and the shear modulus 4%, mostly too high (57)."}, "notes": ["The constants are the independent ones, in Voigt's notation, with x along a and y in the plane of a and b.", "The first three moduli are a polycrystal's, as Hill's means of Reuss's and Voigt's bounds, and they give the sound speeds and the Debye temperature. The hydrostatic bulk modulus is a single crystal's, in the limit of zero pressure. The minimum conductivity is Cahill's estimate of what vibrations alone would carry in the same solid fully disordered, at high temperature, and isn't the crystal's.", "An elastically stable crystal can still have unstable vibrations.", "The remaining notes are on the crystal's structure and ground state.", "The gap in r²SCAN is typically 20 to 30% too narrow, by our tests."], "caution": "Some of these results are doubtful; see the notes after them.", "values": {"bulk_modulus_GPa": 22.9, "shear_modulus_GPa": 13.8, "young_modulus_GPa": 34.5, "poisson_ratio": 0.25, "elastically_stable": true, "elastic_constants_GPa": {"C11": 35.5, "C12": 6.5, "C13": -0.5, "C22": 115, "C23": 15.2, "C33": 47.2, "C44": 17.7, "C55": 3.9, "C66": 9.0}, "density_g_per_cm3": 2.15, "hydrostatic_bulk_modulus_GPa": 19.2, "bulk_modulus_bounds_GPa": [19.2, 26.6], "shear_modulus_bounds_GPa": [9.8, 17.9], "universal_anisotropy_index": 4.5, "bulk_over_shear_modulus": 1.66, "young_moduli_along_x_y_z_GPa": [35.1, 108, 45.1], "linear_compressibilities_along_x_y_z_per_TPa": [27.6, 4.5, 20.0], "longitudinal_sound_speed_km_per_s": 4.38, "transverse_sound_speed_km_per_s": 2.53, "mean_sound_speed_km_per_s": 2.81, "debye_temperature_K": 370, "minimum_lattice_thermal_conductivity_W_per_m_K": 1.0}, "structure": {"cell": {"a": 8.075, "b": 10.301, "c": 7.795}, "sites": [["Na", "4c", 0, 0.068, 0.25], ["B", "4c", 0, 0.5671, 0.25], ["C", "8f", 0, 0.2247, 0.652], ["C", "8g", 0.0948, 0.3587, 0.25], ["O", "8f", 0, 0.1288, 0.5632], ["O", "8f", 0, 0.3465, 0.5997], ["O", "8g", 0.1458, 0.48, 0.25], ["O", "8g", 0.1793, 0.2621, 0.25]], "relaxed_in": "r²SCAN", "starting_structure": "a measured one from the Crystallography Open Database"}, "ground_state": {"method": "r²SCAN", "program": "dft", "energy_above_hull_meV_per_atom": 82, "magnetic_order": "none"}, "notes_on_the_results": {"notes": ["The crystal is so anisotropic that its polycrystal's moduli are only a rough guide."]}, "run_times": {"this_property": ["r²SCAN relaxation in a fixed cell for the elastic constants, 7 runs (28 atoms, 60 k-points): from 9 s (1 step) to 24 s (7 steps) on 16 vCPUs (AMD EPYC), summing to 2.1 min."]}}